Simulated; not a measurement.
{"formula": "Pd5ZnAl2", "space_group": "Pbam", "property": "relaxed structure and formation energy", "method": {"name": "r²SCAN", "program": "dft", "known_error": "On alloys and other crystals with few anions or none in our tests, it missed measured formation enthalpies by 0.05 eV per atom and volumes by 1.5% on average. Its competing phases and elements may have used any of our builds. Put on one zero, their energies agreed within 0.13 meV per atom in nine of ten, but about one magnetic run in fifty ended in another state."}, "notes": ["A learned potential took the relaxation's first steps, and DFT finished it. No distortion of lower symmetry was looked for, except any that an order of spins or orbitals brings, so the crystal may be unstable against one.", "The hull is built from a list of measured and predicted phases of these elements, in the same method. Most of those were relaxed by a learned potential and then loosely by DFT, which in a few left the potential's cell as it was.", "In our tests the cohesive energies of 22 transition metals missed by 0.4 eV per atom on average, and a compound carries its elements' errors in proportion.", "The states at the Fermi level are averaged over about 0.1 eV.", "A label such as Pd1 counts that element's sites, in the structure's order.", "The formation energy is relative to fcc Pd (ferromagnetic in r²SCAN, unlike the real metal; the moments lower that metal by about 10 meV per Pd atom), hcp Zn and fcc Al.", "Our list of phases has no other structure of this formula, so none was compared."], "structure": {"cell": {"a": 5.377, "b": 10.515, "c": 4.027}, "sites": [["Pd", "2a", 0, 0, 0], ["Pd", "4g", 0.0907, 0.2638, 0], ["Pd", "4h", 0.1941, 0.6099, 0.5], ["Zn", "2c", 0, 0.5, 0], ["Al", "4h", 0.1719, 0.86, 0.5]], "relaxed_in": "r²SCAN", "before_relaxation": {"source": "a calculated one from the Alexandria database", "space_group": "Pbam", "cell": {"a": 5.429, "b": 10.616, "c": 4.063}, "sites": [["Pd", "2a", 0, 0, 0], ["Pd", "4g", 0.0884, 0.263, 0], ["Pd", "4h", 0.1957, 0.6103, 0.5], ["Zn", "2c", 0, 0.5, 0], ["Al", "4h", 0.1726, 0.8599, 0.5]]}}, "values": {"formation_energy_eV_per_atom": -0.749, "energy_above_hull_meV_per_atom": 21, "cohesive_energy_eV_per_atom": 4.39, "band_gap_eV": 0.0, "states_at_fermi_level_per_eV_per_atom": 0.22, "unenhanced_sommerfeld_coefficient_mJ_per_K2_per_mol_of_atoms": 0.51, "density_g_per_cm3": 9.5, "volume_Å3_per_atom": 14.23, "magnetic_order": "none", "dimensions_of_bonding": 3, "is_polar": false, "nearest_neighbours_Å": {"Pd–Zn": 2.53, "Pd–Al": 2.59}, "neighbours": {"Pd1": "4 Al at 2.66 Å, 2 Zn at 2.69 Å and 6 Pd (2 at 2.82 and 4 at 2.85 Å) [cuboctahedron]", "Pd2": "1 Zn at 2.53 Å, 4 Al (2 at 2.59 and 2 at 2.78 Å) and 7 Pd at 2.70 to 2.86 Å [cuboctahedron]", "Pd3": "2 Zn at 2.55 Å, 4 Al at 2.59 to 2.83 Å and 6 Pd (2 at 2.83, 2 at 2.85 and 2 at 2.86 Å)", "Zn": "8 Pd (2 at 2.53, 4 at 2.55 and 2 at 2.69 Å) and 4 Al at 3.06 Å [distorted cuboctahedron]", "Al": "10 Pd at 2.59 to 2.83 Å and 2 Zn at 3.06 Å"}, "shortest_distances_of_other_pairs_Å": {"Al–Al": 3.48}, "lowest_mixture_of_other_formulas": [{"formula": "Pd2Al", "space_group": "Pnma", "share_of_atoms": 0.75, "formation_energy_eV_per_atom": -0.828, "structure_is_from": "the Materials Project"}, {"formula": "PdZn", "space_group": "P4/mmm", "share_of_atoms": 0.25, "formation_energy_eV_per_atom": -0.596, "structure_is_from": "the Materials Project"}], "energy_above_that_mixture_meV_per_atom": 21}, "notes_on_the_results": {"notes": ["The relaxed crystal is itself among the listed phases, one from Alexandria.", "No lower state came from starting with parallel spins.", "Its electrons could fill whole bands, but these overlap the next by at least 1.36 eV."]}, "run_times": {"relaxation_and_ground_state": ["The learned potential PET-MAD, first guess at the structure, which DFT may not use (16 atoms): 12 s on 4 vCPUs (AMD EPYC).", "r²SCAN single point, 2 runs (16 atoms): 30 s (140 k-points, light settings) and 31 s (48 k-points, spin-polarised) on 4 vCPUs (Intel Xeon).", "r²SCAN single point, 3 runs (16 atoms): from 9 s (140 k-points, spin-polarised, light settings) to 23 s (378 k-points) on 16 vCPUs (Intel Xeon), summing to 46 s.", "r²SCAN relaxation (16 atoms, 180 k-points, 8 steps): 27 s on 16 vCPUs (Intel Xeon).", "r²SCAN single point with band energies (16 atoms, 192 k-points, bands at 183 k-points): 30 s on 16 vCPUs (Intel Xeon).", "Together these used 32 vCPU-minutes."]}}